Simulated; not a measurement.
{"formula": "ZnAs2", "space_group": "I4_122", "property": "Bader charges", "method": {"name": "r²SCAN, with Bader's analysis of the density", "program": "our DFT code", "known_error": "In our tests on over 100 crystals, our DFT code's and VASP's mean charges of an element differed by 0.01 e in the median, and by about 0.3 e at most, in perchlorates, where our DFT code's match a calculation with all the electrons."}, "notes": ["A Bader charge is not an oxidation state: in a salt it's usually smaller, and in an alloy it also counts how the atoms share the space.", "Our own script averages the atoms' charges, and gives any maximum of the density on a bond between two like atoms of a non-metal or metalloid to those atoms."], "structure": {"cell": {"a": 7.655, "c": 4.396}, "sites": [["Zn", "4a", 0, 0, 0], ["As", "8f", 0.4504, 0.25, 0.125]], "relaxed_in": "r²SCAN", "starting_structure": "a calculated one from the Alexandria database"}, "values": {"mean_charges_e": {"Zn": 0.62, "As": -0.31}, "mean_basin_volumes_Å3": {"Zn": 15.9, "As": 24.3}}, "ground_state": {"method": "r²SCAN", "program": "our DFT code", "energy_above_hull_meV_per_atom": 82, "magnetic_order": "none"}, "notes_on_the_results": {"notes": ["The remaining notes are on the crystal's structure and ground state.", "The crystal lies 82 meV per atom above another structure of this formula, a measured one (COD 2106677) in space group P2_1/c.", "At its size, the gap in r²SCAN is typically 20 to 40% too narrow, by our tests, and can be under half the real one."]}, "run_times": {"this_property": ["Our DFT code, r²SCAN single point with Bader charges (6 atoms, 320 k-points): 11 s on 4 vCPUs (AMD EPYC)."]}}